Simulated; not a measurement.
{"formula": "NbVNi", "space_group": "Imma", "property": "optical response and colour of a metal", "method": {"name": "r²SCAN", "program": "dft", "known_error": "In our tests on 21 metals, its reflectance near 633 nm missed the measured one by 4 percentage points in the median, but by 19 to 28 in copper, TiN and AuAl₂, and in an earlier test by 38 in VN."}, "notes": ["The spectrum is that of independent particles, without local fields or spin–orbit coupling. The free electrons' damping isn't calculated, but taken as 0.1 eV. The transitions between bands are smeared by 0.1 eV, and their lifetimes, which would smooth peaks and dips, are left out.", "A reflectance is a flat surface's at normal incidence, and the colour is that of its mirror reflection in daylight. They and ε are means over polarisations. The film is free-standing and has that mean ε, and the sunlight is AM1.5G. The sphere is far smaller than the wavelength, and a value for a range is a mean over photon energy.", "These are the figures of the magnetic order that is given, and can change much with that order. The plasma energy and colour can be far off if the moments are false.", "The lowest plasmon is taken as the first energy at which ε₁ rises through zero with an ε₂ under 2, or under 5 if that zero is sharp. The strongest peak of energy loss can lie far higher. Over 8 eV ε₁ often grazes zero, so the plasmon can be many eV wide, and another zero could have counted. Its energy hasn't been tested against measurement."], "caution": "The crystal's structure or ground state is in some doubt; see the notes after the results.", "values": {"unscreened_plasma_energy_of_free_electrons_eV": 3.28, "least_unscreened_plasma_energy_over_polarisations_eV": 2.86, "polarisation_of_plasmon_and_onset": "along b", "lowest_plasmon_eV": 9.52, "interband_onset_eV": null, "reflectance_percent": {"450 nm": 57, "550 nm": 59, "633 nm": 59, "650 nm": 60}, "permittivity_at_633_nm": {"ε1": -0.37, "ε2": 28}, "interband_ε2": {"0.5 eV": 107, "0.75 eV": 67, "1 eV": 53, "1.25 eV": 47, "1.5 eV": 38, "2 eV": 28, "3 eV": 22, "5 eV": 11}, "plasmonic_quality_−ε1/ε2_at_633_nm": 0.01, "colour_CIELAB": {"L*": 81, "a*": 0, "b*": 2, "C*": 2}, "sunlight_absorbed_by_an_opaque_piece_percent": 36, "daylight_through_a_10_nm_film_percent": 16, "width_of_hyperbolic_range_eV": 0.0, "absorption_of_a_small_sphere_in_water_um2_per_um3": {"400 to 700 nm": 11, "700 to 1350 nm": 3.6}, "mean_interband_ε2_from_800_to_2500_nm": 58}, "structure": {"cell": {"a": 4.794, "b": 4.988, "c": 6.972}, "sites": [["Nb", "4e", 0, 0.25, 0.623], ["V", "4c", 0.25, 0.25, 0.25], ["Ni", "4a", 0, 0, 0]], "relaxed_in": "r²SCAN", "starting_structure": "a calculated one from the Alexandria database"}, "ground_state": {"method": "r²SCAN", "program": "dft", "energy_above_hull_meV_per_atom": 44, "magnetic_order": "ferromagnetic"}, "notes_on_the_results": {"notes": ["The free electrons' plasma energy is 3.28 eV (3.3 along a, 3.6 along b and 2.9 along c). The plasmon is given for light polarised along b, where the crystal conducts best. That polarisation's ε₁ first rises through zero at 2.08 eV, but with an ε₂ of 26 that is too damped to count as a plasmon. The lowest zero that is sharp, or has little loss, is the plasmon at 9.52 eV.", "For light polarised along b, the ε₂ of the transitions between bands is already over 1 at 0.3 eV, the lowest energy that is looked at, so no onset is given. A clear window, in which it stays under 1 just above the plasmon, is looked for only where the plasmon lies under 5 eV.", "At 633 nm, by axis, ε is −2.3 + 30i along a, −1.9 + 26i along b and 3.1 + 29i along c. Depending on the polarisation, it reflects 62% along a, 59% along b and 58% along c, a contrast of 3 points by the unrounded values.", "The absorption of a small sphere of it in water has no strong, clear peak between 0.5 and 5 eV, but rises to 44 μm² per μm³ by 5 eV. The sphere's plasmon needs ε₁ near −3.5 and a small ε₂.", "From 1.56 eV to 2.21 eV, ε₁ is negative for one polarisation and positive for another, and that is the widest of several such stretches. But to count as hyperbolic it has to be larger in size than ε₂ in both, and no such range is 0.05 eV wide. Within that stretch it comes nearest at 2.04 eV, where ε is −3.4 + 30i along a, −0.24 + 26i along b and 3.2 + 30i along c.", "The remaining notes are on the crystal's structure and ground state.", "The crystal lies 44 meV per atom above another structure of this formula, one from our own calculations in space group Ama2.", "DFT often gives a metal weak moments that the real one lacks, so this one's may not be real."]}, "run_times": {"this_property": ["r²SCAN single point with independent-particle optics (6 atoms, 1,152 k-points, 576-point k-mesh for the optics, 103 bands, k·p interpolation between the k-points, spin-polarised): 29 s on 16 vCPUs (AMD EPYC)."]}}